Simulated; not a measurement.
{"material": "Zn(0001) on HfO₂(110) (polar orthorhombic hafnia structure)", "family": "metal films on oxides and halides", "design": {"metal": "Zn(0001)", "substrate": "o-HfO2(110)"}, "interface": "Zn(0001) on HfO₂(110) (polar orthorhombic hafnia structure)", "metal_structure": "hcp", "model": "A clean film on a clean face, at 0 K. It is strained to a common cell with at least six of its atoms to a layer, and never to a smaller one or a multiple of that, even where the two lattices match, so it usually meets the face at many different sites. The work of adhesion is the work to part them, or twice the metal's surface energy if that is less. The contact angle follows from it by the Young–Dupré equation.", "method": "r²SCAN+rVV10 with PAW at 450 eV, in the DFT code. The learned potential PET-MAD searched for the face's reconstruction and the film's placing, and DFT relaxed the lowest that it found, with the ceramic's lower half held and the film's outer layers rigid. There is no dipole correction. Each material's crystal and surface energy, and an insulator's band edges, were calculated once beforehand, and aren't among this design's timed runs.", "check_against_measurements": {"summary": "The work of adhesion was compared with published wetting, mostly read at second hand (Harding 1970, Ogino 1973, Li 1992, Gladkikh 2015, and others). Nearly all is of liquid drops, whose works were divided by 0.78, the median ratio of the liquids' measured tensions to the calculated surface energies. On 46 pairs, changes were 0.73 J/m² off, against 0.84 for predicting none, but changes of substrate alone were no better than predicting none, and Fe, Co and Ni on silica came out about 1 J/m² too low. So the least change is supported only for a change of metal. A single contact angle, fitted to all pairs, does better, at 0.60. Pairs that reacted in the laboratory were left out, though some are allowed here, such as Ti on MgO. The angle was not scored, and the height and the barrier are unchecked. Three pairs that were found later, on Y₂O₃ and BaTiO₃, were missed by 0.4 to 0.6 J/m², and leave those figures nearly as they are. Only 16 of the listed crystals were compared, so the rest are unchecked, as are films of Sb, Bi and compounds.", "properties": {"work of adhesion": {"bar": "missed, with an error in a change of 0.73 J/m² where at most 0.45 was allowed, and 73% of signs right where 80% were needed", "least_change_taken_as_resolved": "0.8 J/m²"}}, "failed": {"a work of adhesion's change between two substrates": "an error in a change of 0.68 J/m², against a bar of 0.45 and 0.60 for predicting no change"}}, "work_of_adhesion_J_per_m2": 1.02, "work_to_part_J_per_m2": 1.02, "work_to_part_before_sides_relax_J_per_m2": 1.44, "work_to_part_by_PET_MAD_J_per_m2": 0.76, "given_back_as_sides_relax_J_per_m2": {"film": 0.23, "ceramic": 0.19}, "contact_angle_degrees": 41, "metal_surface_energy_J_per_m2": 0.58, "ceramic_surface_energy_mean_of_both_faces_J_per_m2": 2.02, "first_layer_above_highest_ceramic_atom_angstrom": 2.33, "first_layer_to_nearest_ceramic_atom": {"Zn–O": {"least_angstrom": 1.98, "mean_angstrom": 2.9, "film_atoms": 12, "film_atoms_near_the_least": 4, "near_means_within_angstrom": 0.35}, "Zn–Hf": {"least_angstrom": 2.97, "mean_angstrom": 3.32, "film_atoms": 12, "film_atoms_near_the_least": 7, "near_means_within_angstrom": 0.35}}, "in_the_top_angstrom_of_a_cell_of_the_bare_face": "4 O and 2 Hf", "area_angstrom2": 73.1, "film_principal_strains": [0.0658, -0.0363], "angle_as_laid_between_film_shortest_in_plane_bond_and_face_shortest_repeat_degrees": 0.0, "k_mesh": [5, 2, 1], "electron_barrier_with_HSE06_edges_eV": 2.65, "ceramic_HSE06_gap_on_its_mesh_eV": 6.14, "barrier_range_over_the_middle_atoms_eV": 0.37, "barrier_definition": "The bulk's HSE06 conduction edge, lined up on the electrostatic potential at the slab's middle atoms, less the slab's r²SCAN+rVV10 Fermi level. The range is the span of those atoms' line-ups. That span is between single sites of a thin, relaxed slab, and isn't the mean's error. In 173 test designs the innermost atoms alone moved the mean by at most about 0.25 eV.", "bulk_HSE06_and_r2SCAN_edges_seconds_on_16_CPUs": 103, "crystals": ["HfO₂ is indexed in Pca21, with a = 5.230 Å, b = 5.018 Å, c = 5.045 Å, as DFT relaxed it. It started from the Materials Project's entry mp-685097, which PET-MAD relaxed first."], "structure_relaxed_by_PET_MAD": {"cell_angstrom": [[0.0, 5.045, 0.0], [-14.496, 0.0, 0.0], [0.0, 0.0, 30.018]], "elements": ["O", "O", "O", "O", "O", "O", "Hf", "Hf", "Hf", "Hf", "O", "O", "O", "O", "Hf", "Hf", "Hf", "Hf", "O", "O", "O", "O", "O", "O", "O", "O", "O", "O", "O", "O", "Hf", "Hf", "Hf", "Hf", "O", "O", "O", "O", "Hf", "Hf", "Hf", "Hf", "O", "O", "O", "O", "O", "O", "O", "O", "O", "O", "O", "O", "Hf", "Hf", "Hf", "Hf", "O", "O", "O", "O", "Hf", "Hf", "Hf", "Hf", "O", "O", "O", "O", "O", "O", "Zn", "Zn", "Zn", "Zn", "Zn", "Zn", "Zn", "Zn", "Zn", "Zn", "Zn", "Zn", "Zn", "Zn", "Zn", "Zn", "Zn", "Zn", "Zn", "Zn", "Zn", "Zn", "Zn", "Zn", "Zn", "Zn", "Zn", "Zn", "Zn", "Zn", "Zn", "Zn", "Zn", "Zn", "Zn", "Zn", "Zn", "Zn", "Zn", "Zn", "Zn", "Zn", "Zn", "Zn", "Zn", "Zn", "Zn", "Zn"], "positions_angstrom": [[-2.454, 1.201, 5.5], [-9.702, 1.201, 5.5], [-6.848, 3.395, 5.515], [-14.096, 3.395, 5.515], [-2.361, 3.814, 5.672], [-9.609, 3.814, 5.672], [-4.039, 0.007, 5.947], [-11.287, 0.007, 5.947], [-0.706, 4.972, 5.973], [-7.954, 4.972, 5.973], [-5.944, 0.827, 6.04], [-13.192, 0.827, 6.04], [-4.441, 3.233, 6.796], [-11.689, 3.233, 6.796], [-2.484, 2.509, 7.228], [-9.733, 2.509, 7.228], [-6.286, 2.542, 7.247], [-13.534, 2.542, 7.247], [-0.796, 1.267, 7.596], [-8.044, 1.267, 7.596], [-3.631, 0.718, 7.706], [-10.879, 0.718, 7.706], [-0.757, 3.81, 7.702], [-8.005, 3.81, 7.702], [-5.897, 1.255, 9.059], [-13.146, 1.255, 9.059], [-3.083, 3.217, 9.101], [-10.331, 3.217, 9.101], [-5.81, 3.787, 9.154], [-13.059, 3.787, 9.154], [-0.362, 0.016, 9.394], [-7.61, 0.016, 9.394], [-4.152, 5.023, 9.566], [-11.4, 5.023, 9.566], [-2.184, 0.693, 9.977], [-9.432, 0.693, 9.977], [-0.676, 3.238, 10.458], [-7.923, 3.244, 10.464], [-5.97, 2.514, 10.834], [-13.222, 2.51, 10.836], [-2.498, 2.515, 10.99], [-9.748, 2.52, 10.991], [-4.328, 1.246, 11.243], [-11.567, 1.252, 11.245], [-7.044, 0.726, 11.299], [-14.295, 0.722, 11.3], [-4.22, 3.764, 11.33], [-11.454, 3.772, 11.334], [-2.178, 1.254, 12.698], [-9.407, 1.28, 12.712], [-6.498, 3.239, 12.748], [-13.72, 3.237, 12.737], [-2.061, 3.758, 12.805], [-9.3, 3.782, 12.819], [-3.843, -0.028, 13.048], [-11.09, -0.011, 13.054], [-0.376, 5.007, 13.113], [-7.623, 5.024, 13.091], [-5.647, 0.684, 13.667], [-12.89, 0.681, 13.652], [-4.163, 3.25, 14.234], [-11.406, 3.283, 14.256], [-2.189, 2.438, 14.471], [-9.457, 2.485, 14.49], [-6.033, 2.486, 14.559], [-13.305, 2.474, 14.547], [-0.517, 1.274, 14.652], [-7.77, 1.277, 14.684], [-3.207, 0.701, 14.906], [-10.462, 0.764, 14.904], [-0.476, 3.72, 14.898], [-7.714, 3.753, 14.954], [-0.653, 3.852, 16.941], [-0.794, 6.308, 17.554], [-3.118, 5.174, 16.777], [-5.301, 3.837, 17.429], [-2.979, 7.734, 17.588], [-5.595, 6.391, 17.533], [-7.485, 4.998, 16.47], [-10.517, 3.463, 17.498], [-8.377, 7.077, 17.704], [-10.638, 5.968, 16.854], [-12.881, 4.957, 17.547], [-12.926, 7.478, 17.616], [-0.002, 5.047, 19.791], [0.004, 7.586, 19.835], [-2.401, 6.311, 19.778], [-4.8, 5.056, 19.746], [-2.37, 3.811, 19.908], [-4.775, 7.587, 19.798], [-7.183, 6.285, 19.929], [-9.551, 5.094, 19.266], [-7.229, 3.79, 19.41], [-9.568, 7.61, 19.973], [-11.956, 6.299, 19.836], [-12.016, 3.778, 19.826], [-0.67, 3.789, 22.148], [-0.67, 6.312, 22.148], [-3.086, 5.051, 22.148], [-5.502, 3.789, 22.148], [-3.086, 7.573, 22.148], [-5.502, 6.312, 22.148], [-7.918, 5.051, 22.148], [-10.334, 3.789, 22.148], [-7.918, 7.573, 22.148], [-10.334, 6.312, 22.148], [-12.75, 5.051, 22.148], [-12.75, 7.573, 22.148], [0.136, 5.051, 24.518], [0.136, 7.573, 24.518], [-2.28, 6.312, 24.518], [-4.696, 5.051, 24.518], [-2.28, 3.789, 24.518], [-4.696, 7.573, 24.518], [-7.112, 6.312, 24.518], [-9.529, 5.051, 24.518], [-7.112, 3.789, 24.518], [-9.529, 7.573, 24.518], [-11.945, 6.312, 24.518], [-11.945, 3.789, 24.518]]}, "structure_relaxed_by_DFT": {"cell_angstrom": [[0.0, 5.045, 0.0], [-14.496, 0.0, 0.0], [0.0, 0.0, 30.018]], "elements": ["O", "O", "O", "O", "O", "O", "Hf", "Hf", "Hf", "Hf", "O", "O", "O", "O", "Hf", "Hf", "Hf", "Hf", "O", "O", "O", "O", "O", "O", "O", "O", "O", "O", "O", "O", "Hf", "Hf", "Hf", "Hf", "O", "O", "O", "O", "Hf", "Hf", "Hf", "Hf", "O", "O", "O", "O", "O", "O", "O", "O", "O", "O", "O", "O", "Hf", "Hf", "Hf", "Hf", "O", "O", "O", "O", "Hf", "Hf", "Hf", "Hf", "O", "O", "O", "O", "O", "O", "Zn", "Zn", "Zn", "Zn", "Zn", "Zn", "Zn", "Zn", "Zn", "Zn", "Zn", "Zn", "Zn", "Zn", "Zn", "Zn", "Zn", "Zn", "Zn", "Zn", "Zn", "Zn", "Zn", "Zn", "Zn", "Zn", "Zn", "Zn", "Zn", "Zn", "Zn", "Zn", "Zn", "Zn", "Zn", "Zn", "Zn", "Zn", "Zn", "Zn", "Zn", "Zn", "Zn", "Zn", "Zn", "Zn", "Zn", "Zn"], "positions_angstrom": [[-2.454, 1.201, 5.5], [-9.702, 1.201, 5.5], [-6.848, 3.395, 5.515], [-14.096, 3.395, 5.515], [-2.361, 3.814, 5.672], [-9.609, 3.814, 5.672], [-4.039, 0.007, 5.947], [-11.287, 0.007, 5.947], [-0.706, 4.972, 5.973], [-7.954, 4.972, 5.973], [-5.944, 0.827, 6.04], [-13.192, 0.827, 6.04], [-4.441, 3.233, 6.796], [-11.689, 3.233, 6.796], [-2.484, 2.509, 7.228], [-9.733, 2.509, 7.228], [-6.286, 2.542, 7.247], [-13.534, 2.542, 7.247], [-0.796, 1.267, 7.596], [-8.044, 1.267, 7.596], [-3.631, 0.718, 7.706], [-10.879, 0.718, 7.706], [-0.757, 3.81, 7.702], [-8.005, 3.81, 7.702], [-5.897, 1.255, 9.059], [-13.146, 1.255, 9.059], [-3.083, 3.217, 9.101], [-10.331, 3.217, 9.101], [-5.81, 3.787, 9.154], [-13.059, 3.787, 9.154], [-0.362, 0.016, 9.394], [-7.61, 0.016, 9.394], [-4.152, 5.023, 9.566], [-11.4, 5.023, 9.566], [-2.184, 0.693, 9.977], [-9.432, 0.693, 9.977], [-0.678, 3.219, 10.42], [-7.922, 3.224, 10.424], [-5.974, 2.519, 10.848], [-13.227, 2.515, 10.846], [-2.498, 2.521, 10.998], [-9.749, 2.536, 10.992], [-4.328, 1.252, 11.227], [-11.574, 1.262, 11.224], [-7.028, 0.715, 11.28], [-14.285, 0.704, 11.286], [-4.214, 3.767, 11.315], [-11.461, 3.78, 11.319], [-2.171, 1.252, 12.676], [-9.41, 1.294, 12.666], [-6.48, 3.263, 12.727], [-13.723, 3.239, 12.719], [-2.05, 3.753, 12.771], [-9.293, 3.803, 12.765], [-3.856, -0.031, 13.058], [-11.096, 0.011, 13.056], [-0.384, 5.01, 13.12], [-7.623, 5.054, 13.106], [-5.641, 0.707, 13.658], [-12.9, 0.694, 13.636], [-4.154, 3.224, 14.192], [-11.41, 3.295, 14.205], [-2.189, 2.444, 14.445], [-9.443, 2.519, 14.428], [-6.06, 2.508, 14.555], [-13.299, 2.479, 14.545], [-0.518, 1.284, 14.647], [-7.777, 1.352, 14.611], [-3.168, 0.661, 14.868], [-10.457, 0.798, 14.853], [-0.483, 3.721, 14.874], [-7.732, 3.814, 14.905], [-0.61, 3.813, 16.968], [-0.731, 6.281, 17.386], [-3.105, 5.075, 16.748], [-5.366, 3.705, 17.355], [-2.985, 7.645, 17.49], [-5.612, 6.231, 17.393], [-7.812, 4.698, 16.782], [-10.352, 3.516, 17.432], [-8.171, 7.128, 17.577], [-10.456, 5.973, 16.85], [-12.775, 4.947, 17.358], [-12.803, 7.463, 17.474], [0.068, 5.005, 19.636], [0.046, 7.541, 19.661], [-2.344, 6.262, 19.674], [-4.711, 4.986, 19.638], [-2.311, 3.765, 19.748], [-4.722, 7.513, 19.666], [-7.127, 6.225, 19.771], [-9.561, 5.056, 19.492], [-7.181, 3.721, 19.512], [-9.579, 7.551, 19.794], [-11.976, 6.26, 19.694], [-11.996, 3.74, 19.673], [-0.688, 3.744, 21.954], [-0.688, 6.266, 21.954], [-3.104, 5.005, 21.954], [-5.52, 3.744, 21.954], [-3.104, 7.528, 21.954], [-5.52, 6.266, 21.954], [-7.936, 5.005, 21.954], [-10.352, 3.744, 21.954], [-7.936, 7.528, 21.954], [-10.352, 6.266, 21.954], [-12.768, 5.005, 21.954], [-12.768, 7.528, 21.954], [0.118, 5.005, 24.324], [0.118, 7.528, 24.324], [-2.298, 6.266, 24.324], [-4.714, 5.005, 24.324], [-2.298, 3.744, 24.324], [-4.714, 7.528, 24.324], [-7.13, 6.266, 24.324], [-9.547, 5.005, 24.324], [-7.13, 3.744, 24.324], [-9.547, 7.528, 24.324], [-11.963, 6.266, 24.324], [-11.963, 3.744, 24.324]]}, "run_times": ["search of a film's placings with PET-MAD (120 atoms): 182 s on 16 vCPUs (AMD EPYC).", "r²SCAN+rVV10 relaxation of a slab, 5 runs (48 to 120 atoms): 57 to 524 s each on 16 vCPUs (AMD EPYC, Intel Xeon).", "r²SCAN+rVV10 levels of a slab (120 atoms): 118 s on 16 vCPUs (AMD EPYC)."]}